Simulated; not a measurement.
{"material": "amorphous SiO₂/largely crystalline HfO₂ with an oxide layer of Ac, at 10.9×10¹⁴ cations/cm²", "family": "thinner and thicker dipole layers between amorphous silica and largely crystalline hafnia", "design": {"dopant": "Ac", "codopant": null, "share": 50, "cations": 12}, "added_cations_1e14_per_cm2": {"Ac": 10.88}, "method": "Learned potentials made this structure. NEP89 quenched the two films, and PET-MAD relaxed them, and then, with every mass set to 25 u, melted the middle of the stack at 5000 K, held it at 3200 K for 4.5 ps, cooled it to 1400 K in 9 ps and then to 100 K, and relaxed it. r²SCAN at 500 eV (PAW, Γ point, dipole correction) then relaxed it for up to 12 steps, towards 0.12 eV/Å. Atoms tagged 0 stayed where the potentials put them, and those tagged 2 moved as one body. The undoped stacks' and crystalline oxides' values were calculated beforehand in the DFT code, with the same PAW files. A threshold shift is the vacuum step of a blank, which is the same stack with a layer of HfO₂, less this stack's. The blank's layer has as many cations as this one. What HSE06 adds to the blank is taken from a blank with eight. No cell was tested for whether bonds still join the silica to the hafnia.", "check_against_measurements": "At this dose the method failed its check. With La, Al and Y, mean shifts from the blank were 0.37 V off, where predicting no shift gives 0.29, though the three came out in the measured order. From the stack with no layer, which wasn't the check's zero, they were 0.20 V off. The measured values were interpolated or scaled from other doses, and the other elements and quantities are unchecked at this one. No measured shift was compared for Ac.", "limits": "There is no silicon channel, gate metal or fixed charge, and the layer was put at the interface by hand. The potentials have no explicit long-range electrostatics. PET-MAD's energies favour large dipoles more than r²SCAN's do, so it probably exaggerates differences between layers. The slab's free faces can set its gap. The melt's height is fixed by an assumed volume for each oxide, which the added thickness mostly repeats.", "note": "This is one small glass. Its step scatters from glass to glass by 0.6 to 1.2 V, depending on the layer, so only the mean of many is a prediction. A state's shares are as the DFT code divides it among the atoms, and another division would give other shares.", "zero_of_the_shifts": "The blank only adds HfO₂ to HfO₂, which should shift nothing, yet its vacuum step lies 0.41 ± 0.05 V from that of the stack with no layer, for an unknown cause. So the zero of these shifts is unsure by about that much, and those from the blank were mostly more negative than the measured ones.", "threshold_shift_of_all_cells_V": {"mean": -0.761, "standard_error": 0.081, "cells": 127, "mean_from_the_stack_with_no_layer": -0.349}, "r2SCAN": {"vacuum_step_hafnia_less_silica_eV": -1.361, "slab_gap_eV": 3.709, "highest_filled_state_shares": {"O": 0.92, "Si": 0.01, "Hf": 0.01, "Ac": 0.07}, "lowest_empty_state_shares": {"O": 0.6, "Si": 0.02, "Hf": 0.13, "Ac": 0.25}, "threshold_shift_V": -0.555, "largest_force_left_eV_per_angstrom": 0.048, "dopants": {"Ac": {"effective_coordination_number": 5.52, "oxygen_bond_angstrom": 2.526, "share_of_its_oxygens_on_Si": 0.4, "share_of_its_oxygens_on_Hf": 0.4}}, "Si_O_Si_bridges": 42, "oxygens_on_one_Si": 12, "O_O_bonds": 0}, "structure_from_the_learned_potentials": {"cell_angstrom": [10.5, 10.5, 31.0], "elements": "O Si Si Si O O O Si O O O Si Si O Si O Si Si Si O Si O O Si O O O Si Si O O O O O Si O O Si O O Si O O O O Si O O Si O O O O Si O Si O O O Si Si O O Si O O O O O O O O O O O O O O O Hf O O O Hf O O O Hf O O Hf O Hf O O O O Hf O O O Hf O O Hf O O Hf Hf Hf O O O Hf O Hf O O O O O Hf Hf Hf Hf O O O Hf Hf O O Hf O O O Hf Hf Hf O Hf O O O Ac O O O O Ac O O O O Ac Ac O O Ac O Ac O O O O Ac Ac O O Ac Ac Ac Ac O", "tags": "001111000001101110010001101001100011101001111100110101001111100011011110122121111112121212212111211222211221211221212212121221111222122211212221111111111111111111111111111111", "positions_angstrom": [[3.377, 3.662, 5.68], [4.443, 4.417, 6.664], [7.221, 6.645, 8.81], [3.823, 0.921, 14.603], [9.441, 5.306, 11.89], [2.042, 9.519, 11.472], [4.053, 10.207, 8.128], [3.452, 9.07, 7.125], [10.32, 10.194, 5.493], [0.429, 7.787, 6.776], [9.6, 4.135, 6.991], [3.105, 0.205, 11.755], [4.775, 9.765, 9.542], [0.727, 4.237, 5.036], [7.282, 4.205, 14.635], [4.173, 0.365, 10.574], [1.291, 8.083, 11.184], [1.226, 7.245, 8.125], [0.24, 4.218, 8.11], [8.45, 3.21, 15.112], [5.361, 7.169, 6.608], [0.87, 9.965, 7.948], [9.397, 2.346, 5.002], [7.876, 9.51, 9.747], [0.78, 1.391, 9.736], [4.699, 8.564, 6.221], [5.331, 3.295, 10.741], [9.644, 3.925, 5.404], [10.428, 0.563, 8.623], [3.911, 0.075, 13.151], [9.063, 10.458, 9.24], [4.219, 6.012, 6.541], [7.773, 5.666, 7.635], [6.551, 6.678, 5.616], [1.459, 2.389, 10.832], [2.487, 7.022, 11.623], [10.007, 3.941, 9.512], [0.819, 9.331, 6.448], [7.755, 5.76, 14.357], [2.749, 7.837, 7.963], [1.814, 3.294, 5.882], [8.143, 7.966, 9.3], [3.936, 2.493, 14.778], [6.438, 9.173, 13.371], [0.278, 3.104, 11.712], [4.067, 6.936, 11.089], [6.019, 4.172, 6.271], [0.948, 5.666, 8.221], [7.234, 10.382, 12.663], [6.376, 9.983, 9.359], [9.992, 1.498, 7.37], [0.146, 7.984, 12.312], [1.41, 1.772, 5.472], [4.104, 4.008, 9.837], [2.364, 9.515, 5.997], [7.235, 5.285, 6.126], [5.012, 6.903, 12.388], [2.645, 3.34, 10.255], [0.828, 7.815, 9.649], [6.569, 2.877, 11.782], [9.489, 3.938, 11.064], [4.112, 3.984, 8.188], [5.928, 7.349, 8.136], [10.37, 1.303, 5.788], [6.951, 5.884, 10.173], [2.363, 0.323, 15.119], [1.483, 3.366, 7.48], [7.936, 9.561, 11.384], [4.424, 8.308, 10.223], [8.056, 3.148, 11.138], [4.082, 5.583, 10.212], [8.346, 4.826, 5.009], [1.634, 1.411, 22.358], [3.348, 5.283, 24.18], [10.347, 0.032, 24.177], [7.757, 9.244, 17.693], [6.846, 7.81, 23.99], [8.64, 3.971, 21.925], [5.155, 3.986, 22.038], [3.201, 7.866, 21.883], [5.094, 6.897, 22.227], [1.354, 9.089, 21.914], [2.041, 2.827, 17.097], [10.348, 3.809, 25.566], [3.33, 8.473, 17.027], [8.596, 2.515, 25.937], [10.3, 4.106, 19.989], [1.597, 1.145, 24.46], [3.595, 9.536, 20.909], [5.096, 7.767, 25.945], [3.348, 3.807, 25.562], [6.272, 9.334, 20.66], [5.099, 1.144, 24.46], [1.61, 6.554, 22.215], [1.503, 3.884, 21.915], [3.371, 4.217, 20.301], [3.346, 2.556, 23.976], [6.864, 4.14, 18.017], [5.024, 1.433, 22.311], [1.601, 4.955, 25.996], [3.347, 0.029, 24.174], [8.597, 6.401, 24.477], [1.596, 2.515, 25.93], [1.74, 5.442, 18.312], [1.593, 5.272, 20.324], [8.598, 10.212, 25.994], [10.348, 5.285, 24.184], [7.012, 7.934, 21.851], [10.346, 9.064, 25.572], [1.699, 0.143, 20.694], [4.97, 0.092, 18.504], [5.097, 2.514, 25.932], [10.34, 2.56, 23.978], [8.666, 5.361, 20.449], [5.098, 4.954, 25.995], [10.321, 7.821, 21.904], [10.338, 7.812, 23.991], [8.595, 7.768, 25.952], [8.607, 6.57, 22.281], [6.846, 2.558, 23.977], [6.881, 6.696, 20.276], [8.597, 1.148, 24.462], [6.926, 2.779, 21.878], [5.1, 6.396, 24.473], [6.849, 3.807, 25.565], [8.787, 9.0, 21.427], [0.041, 1.316, 20.291], [7.828, 2.408, 17.876], [5.036, 0.441, 20.476], [3.347, 9.063, 25.569], [6.849, 5.283, 24.182], [1.598, 10.21, 25.991], [10.307, 2.685, 21.802], [5.096, 10.21, 25.991], [1.595, 7.768, 25.944], [8.599, 4.956, 25.998], [5.057, 5.357, 20.54], [3.301, 2.856, 21.874], [6.848, 9.062, 25.571], [10.341, 6.712, 20.199], [1.598, 6.398, 24.474], [6.848, 0.03, 24.177], [3.345, 7.808, 23.988], [3.429, 6.774, 20.209], [4.428, 8.193, 14.599], [8.583, 1.472, 22.302], [5.988, 7.497, 16.148], [2.654, 6.236, 15.087], [6.491, 1.261, 12.131], [2.829, 0.577, 17.498], [6.883, 4.162, 20.117], [6.71, 1.556, 20.307], [8.375, 0.344, 13.708], [10.39, 8.168, 15.275], [0.584, 6.053, 13.867], [0.166, 10.31, 14.226], [8.364, 5.386, 18.207], [6.53, 3.714, 13.215], [3.58, 4.421, 16.373], [10.341, 5.552, 16.043], [8.336, 7.209, 16.34], [2.156, 1.486, 11.988], [3.208, 1.514, 20.23], [6.252, 4.236, 15.971], [4.924, 0.14, 15.519], [7.478, 0.927, 15.972], [8.487, 0.118, 19.61], [5.146, 5.186, 18.421], [9.838, 0.791, 16.17], [1.263, 7.548, 17.42], [10.28, 3.476, 17.23], [7.519, 6.913, 12.153], [5.368, 8.19, 18.34], [1.33, 9.75, 18.916]]}, "structure_after_r2SCAN": {"cell_angstrom": [10.5, 10.5, 31.0], "elements": "O Si Si Si O O O Si O O O Si Si O Si O Si Si Si O Si O O Si O O O Si Si O O O O O Si O O Si O O Si O O O O Si O O Si O O O O Si O Si O O O Si Si O O Si O O O O O O O O O O O O O O O Hf O O O Hf O O O Hf O O Hf O Hf O O O O Hf O O O Hf O O Hf O O Hf Hf Hf O O O Hf O Hf O O O O O Hf Hf Hf Hf O O O Hf Hf O O Hf O O O Hf Hf Hf O Hf O O O Ac O O O O Ac O O O O Ac Ac O O Ac O Ac O O O O Ac Ac O O Ac Ac Ac Ac O", "tags": "001111000001101110010001101001100011101001111100110101001111100011011110122121111112121212212111211222211221211221212212121221111222122211212221111111111111111111111111111111", "positions_angstrom": [[3.377, 3.662, 5.68], [4.443, 4.417, 6.664], [7.238, 6.664, 8.795], [3.747, 0.922, 14.387], [9.386, 5.27, 11.775], [2.012, 9.552, 11.322], [4.053, 10.207, 8.128], [3.452, 9.07, 7.125], [10.32, 10.194, 5.493], [0.429, 7.787, 6.776], [9.6, 4.135, 6.991], [3.107, 0.199, 11.651], [4.813, 9.787, 9.514], [0.727, 4.237, 5.036], [7.274, 3.962, 14.497], [4.172, 0.412, 10.479], [1.296, 8.091, 11.131], [1.226, 7.245, 8.125], [0.24, 4.218, 8.11], [8.424, 2.957, 14.969], [5.361, 7.169, 6.608], [0.87, 9.965, 7.948], [9.397, 2.346, 5.002], [7.883, 9.48, 9.663], [0.789, 1.402, 9.708], [4.699, 8.564, 6.221], [5.315, 3.257, 10.65], [9.644, 3.925, 5.404], [10.428, 0.563, 8.623], [3.97, -0.006, 12.994], [9.071, 10.472, 9.252], [4.219, 6.012, 6.541], [7.773, 5.666, 7.635], [6.551, 6.678, 5.616], [1.454, 2.399, 10.818], [2.513, 7.062, 11.547], [10.003, 3.893, 9.477], [0.819, 9.331, 6.448], [7.779, 5.501, 14.225], [2.749, 7.837, 7.963], [1.814, 3.294, 5.882], [8.198, 7.982, 9.128], [3.701, 2.502, 14.322], [6.537, 9.245, 13.448], [0.255, 3.091, 11.688], [4.092, 6.952, 11.04], [6.019, 4.172, 6.271], [0.948, 5.666, 8.221], [7.274, 10.361, 12.543], [6.402, 9.991, 9.253], [9.992, 1.498, 7.37], [0.152, 7.981, 12.247], [1.41, 1.772, 5.472], [4.089, 4.014, 9.826], [2.364, 9.515, 5.997], [7.235, 5.285, 6.126], [5.024, 6.894, 12.34], [2.611, 3.391, 10.246], [0.791, 7.811, 9.614], [6.55, 2.773, 11.65], [9.451, 3.879, 11.011], [4.112, 3.984, 8.188], [5.928, 7.349, 8.136], [10.37, 1.303, 5.788], [6.959, 5.935, 10.162], [2.362, 0.147, 14.864], [1.483, 3.366, 7.48], [7.87, 9.421, 11.293], [4.476, 8.335, 10.203], [8.038, 3.067, 11.016], [4.092, 5.594, 10.174], [8.346, 4.826, 5.009], [1.519, 1.048, 22.154], [3.225, 4.943, 23.95], [10.224, -0.308, 23.947], [7.662, 8.952, 17.494], [6.723, 7.47, 23.76], [8.528, 3.628, 21.717], [5.029, 3.645, 21.831], [3.078, 7.515, 21.641], [4.975, 6.545, 22.018], [1.229, 8.722, 21.666], [2.053, 2.567, 16.827], [10.224, 3.469, 25.336], [3.335, 8.371, 16.834], [8.473, 2.175, 25.707], [10.192, 3.745, 19.807], [1.474, 0.806, 24.229], [3.492, 9.21, 20.741], [4.973, 7.428, 25.715], [3.225, 3.468, 25.332], [6.158, 9.015, 20.492], [4.976, 0.805, 24.23], [1.489, 6.202, 22.018], [1.392, 3.526, 21.717], [3.25, 3.874, 20.109], [3.223, 2.216, 23.746], [6.767, 3.748, 17.836], [4.904, 1.093, 22.121], [1.478, 4.615, 25.766], [3.224, -0.31, 23.944], [8.474, 6.061, 24.247], [1.473, 2.175, 25.7], [1.64, 5.101, 18.137], [1.467, 4.919, 20.084], [8.474, 9.872, 25.763], [10.225, 4.945, 23.954], [6.91, 7.592, 21.602], [10.223, 8.725, 25.342], [1.596, -0.215, 20.461], [4.948, -0.182, 18.326], [4.974, 2.174, 25.702], [10.217, 2.22, 23.748], [8.56, 5.001, 20.213], [4.975, 4.614, 25.765], [10.196, 7.464, 21.658], [10.215, 7.472, 23.761], [8.471, 7.429, 25.722], [8.498, 6.214, 22.073], [6.723, 2.218, 23.747], [6.774, 6.373, 20.041], [8.474, 0.808, 24.232], [6.805, 2.462, 21.658], [4.976, 6.057, 24.243], [6.726, 3.467, 25.335], [8.681, 8.635, 21.176], [-0.043, 1.001, 20.079], [7.719, 2.03, 17.731], [4.939, 0.109, 20.27], [3.224, 8.723, 25.339], [6.726, 4.943, 23.952], [1.475, 9.87, 25.76], [10.2, 2.349, 21.569], [4.973, 9.87, 25.761], [1.471, 7.429, 25.714], [8.476, 4.616, 25.767], [4.928, 5.007, 20.301], [3.182, 2.506, 21.641], [6.724, 8.723, 25.341], [10.228, 6.354, 19.974], [1.474, 6.058, 24.244], [6.725, -0.31, 23.947], [3.222, 7.468, 23.758], [3.311, 6.444, 19.983], [4.323, 8.16, 14.498], [8.471, 1.129, 22.1], [5.898, 7.211, 15.921], [2.57, 6.248, 15.001], [6.474, 1.151, 11.907], [2.793, 0.335, 17.304], [6.761, 3.833, 19.944], [6.592, 1.25, 20.119], [8.485, 0.421, 13.429], [10.238, 7.924, 15.114], [0.528, 5.892, 13.724], [0.151, 10.112, 14.084], [8.272, 4.973, 18.045], [6.486, 3.54, 13.094], [3.535, 4.227, 16.087], [10.347, 5.264, 15.881], [8.287, 6.855, 16.243], [2.175, 1.481, 11.933], [3.102, 1.176, 20.016], [6.223, 3.959, 15.81], [4.856, 0.333, 15.422], [7.437, 0.582, 15.772], [8.406, -0.155, 19.349], [5.043, 4.804, 18.22], [9.86, 0.605, 16.087], [1.282, 7.234, 17.154], [10.236, 3.11, 17.002], [7.519, 6.895, 12.187], [5.334, 7.904, 18.129], [1.208, 9.41, 18.726]]}, "run_times": ["melt and quench of 2 cells with the learned potential PET-MAD, 64 runs (174 atoms): 2,699 to 5,147 s each on 4 vCPUs (AMD EPYC, Intel Xeon).", "r²SCAN relaxation, 128 runs (174 atoms): 419 to 4,135 s each on 16 vCPUs (AMD EPYC, Intel Xeon).", "a step, with no result as it stopped with an error, 8 runs: 7 to 9 s each on 16 vCPUs (AMD EPYC, Intel Xeon)."]}